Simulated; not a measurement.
{"formula": "Cu2ZnSiSe4", "space_group": "I-42m", "property": "Seebeck coefficient against doping and temperature", "of": {"carriers": "electrons"}, "method": {"name": "Boltzmann equation at a constant relaxation time, on r²SCAN's bands with spin–orbit coupling", "program": "The DFT code and BoltzTraP2 26.3.1", "known_error": "In our tests on 18 doped crystals with gaps under 1 eV in r²SCAN, it missed 76 measured coefficients by 24 μV/K in the median, and nine in ten by under 100."}, "notes": ["BoltzTraP2 interpolated the bands from 134 k-points that symmetry leaves distinct, and misses further points near the edges by about 2 meV.", "Each mass is that of one parabolic band with as many electrons and the same conductivity or Seebeck coefficient. Those are of the electrons alone, and count the undoped crystal's own among them.", "The values without an axis are for grains of all orientations side by side.", "While one sign of carrier conducts, the coefficient depends on how the relaxation time changes with energy, and not on its length. The second set of values has scattering in proportion to the density of states, which in doped crystals missed measurements by more, nearly always falling short, and sometimes had the wrong sign.", "Doping only moves the Fermi level in the static crystal's bands, which is crude at 10²¹ per cm³. Phonon drag and polarons are left out, and whether the crystal can be so doped or so heated isn't calculated.", "The remaining notes are on the crystal's structure and ground state.", "r²SCAN puts Cu's and Ag's filled d levels too high, so such a compound's gap is typically 0.6 to 1.1 eV too narrow, and can close."], "caution": "Some of these results are doubtful; see the notes after them.", "structure": {"cell": {"a": 5.521, "c": 11.083}, "sites": [["Cu", "4d", 0, 0.5, 0.25], ["Zn", "2a", 0, 0, 0], ["Si", "2b", 0, 0, 0.5], ["Se", "8i", 0.2367, 0.2367, 0.3748]], "relaxed_in": "r²SCAN", "starting_structure": "a calculated one from the Materials Project"}, "values": {"net_doping_per_cm3": [1e+18, 1e+19, 1e+20, 1e+21], "seebeck_coefficient_microvolt_per_K": {"300 K": [-235, -85, -47, null], "600 K": [-332, -158, -90, null], "900 K": [-382, -230, -133, null]}, "seebeck_coefficient_with_scattering_by_density_of_states_microvolt_per_K": {"300 K": [-182, -45, 30, null], "600 K": [-266, -93, 22, null], "900 K": [-314, -136, 1, null]}, "seebeck_coefficient_by_axis_microvolt_per_K": {"a": {"300 K": [-235, -85, -49, null], "600 K": [-332, -158, -92, null], "900 K": [-383, -232, -138, null]}, "c": {"300 K": [-236, -85, -44, null], "600 K": [-332, -157, -83, null], "900 K": [-378, -225, -121, null]}}, "conductivity_over_relaxation_time_1e18_per_ohm_m_s": {"300 K": [0.2, 1.7, 11, null], "600 K": [0.17, 1.6, 11, null], "900 K": [0.17, 1.4, 9.9, null]}, "conductivity_over_relaxation_time_by_axis_1e18_per_ohm_m_s": {"a": {"300 K": [0.21, 1.8, 12, null], "600 K": [0.18, 1.7, 11, null], "900 K": [0.17, 1.5, 11, null]}, "c": {"300 K": [0.18, 1.6, 9.8, null], "600 K": [0.16, 1.4, 9.3, null], "900 K": [0.15, 1.3, 8.5, null]}}, "undoped_seebeck_coefficient_microvolt_per_K": {"600 K": -448, "900 K": -302}, "undoped_seebeck_coefficient_with_scattering_by_density_of_states_microvolt_per_K": {"600 K": -635, "900 K": -410}, "undoped_seebeck_coefficient_by_axis_microvolt_per_K": {"a": {"600 K": -453, "900 K": -302}, "c": {"600 K": -437, "900 K": -300}}, "undoped_conductivity_over_relaxation_time_1e18_per_ohm_m_s": {"600 K": 0.0024, "900 K": 0.059}, "undoped_conductivity_over_relaxation_time_by_axis_1e18_per_ohm_m_s": {"a": {"600 K": 0.0025, "900 K": 0.061}, "c": {"600 K": 0.0022, "900 K": 0.053}}, "undoped_carriers_of_each_sign_per_cm3": {"600 K": 1.2e+16, "900 K": 3.3e+17}, "fermi_level_above_the_conduction_band_bottom_eV": {"300 K": [0.0, 0.11, 0.38, null], "600 K": [-0.06, 0.09, 0.35, null], "900 K": [-0.15, 0.04, 0.31, null]}, "conductivity_mass_in_electron_masses": {"300 K": [0.14, 0.16, 0.26, null], "600 K": [0.16, 0.18, 0.27, null], "900 K": [0.19, 0.2, 0.29, null]}, "seebeck_mass_in_electron_masses": {"300 K": [0.13, 0.14, 0.34, null], "600 K": [0.14, 0.15, 0.34, null], "900 K": [0.17, 0.19, 0.37, null]}, "highest_power_factor_over_relaxation_time_1e10_W_per_m_K2_s": {"300 K": 3.6, "600 K": 13, "900 K": 27}, "doping_at_that_power_factor_per_cm3": {"300 K": 3e+20, "600 K": 3e+20, "900 K": 3e+20}, "seebeck_coefficient_at_that_power_factor_microvolt_per_K": {"300 K": -40, "600 K": -74, "900 K": -103}, "with_a_coefficient_of_at_least_100_microvolt_per_K": {"highest_power_factor_over_relaxation_time_1e10_W_per_m_K2_s": {"300 K": 1.4, "600 K": 4.7}, "doping_at_that_power_factor_per_cm3": {"300 K": 4e+18, "600 K": 3e+19}, "seebeck_coefficient_at_that_power_factor_microvolt_per_K": {"300 K": -136, "600 K": -101}}, "gap_of_these_bands_eV": 0.76}, "ground_state": {"method": "r²SCAN", "program": "dft", "energy_above_hull_meV_per_atom": 6, "magnetic_order": "none"}, "notes_on_the_results": {"notes": ["The undoped crystal's own electrons and holes change the coefficient by 10 μV/K or more up to 10¹⁸ per cm³ at 900 K, and the second set's often at heavier doping and lower temperature too. Those values hang on the gap, and on giving electrons and holes the same relaxation time. r²SCAN usually makes a gap too narrow. HSE06 gives these bands a gap of 1.50 eV.", "The bands have a gap of 0.76 eV, against a gap of 0.80 eV without spin–orbit coupling.", "Within 0.3 eV of their bottom, the conduction bands have minima at Γ (one valley).", "The undoped values hang on the gap, and the coefficient above all on the assumption that electrons and holes have the same relaxation time. At 600 K they hold only for a perfect crystal, since a real one's defects can outnumber so few carriers. At 300 K the gap is too wide for the sums to give them.", "A null Seebeck coefficient at one doping is where the Fermi level would lie over 0.5 eV beyond the gap, which wasn't calculated.", "The highest power factor is sought among the dopings of 10¹⁷ to 10²¹ per cm³ that give the coefficient the carriers' own sign, and leave the Fermi level within 0.5 eV of the gap. At 300, 600 and 900 K it is still rising at one of those limits. At 300 and 600 K its coefficient is under 100 μV/K in size, so the carriers' own conduction of heat would leave a poor thermoelectric.", "The remaining notes are on the crystal's structure and ground state.", "Another structure of this formula, one from the Materials Project in space group I-4, lies 6 meV per atom below the crystal."]}, "run_times": {"this_property": ["r²SCAN+SOC single point with band energies, 4 runs (8 atoms, 147 k-points): from 14 s (bands at 12 k-points) to 30 s (bands at 91 k-points) on 16 vCPUs (AMD EPYC), summing to 77 s.", "BoltzTraP2, band interpolation and Boltzmann transport (8 atoms, 12 bands, 134 irreducible k-points): 11 s on 4 vCPUs (AMD EPYC).", "BoltzTraP2, band interpolation and search for valleys (8 atoms, 12 bands, 134 irreducible k-points): 9 s on 4 vCPUs (AMD EPYC).", "Together these used 22 vCPU-minutes."]}}